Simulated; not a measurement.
{"formula": "GdCrTeO6", "space_group": "P-31c", "property": "refractive index and optical absorption", "method": {"name": "r²SCAN+U by independent particles, moved to HSE06's gap, without excitons, local fields, phonons or spin–orbit coupling", "program": "dft", "known_error": "We have no test on magnets, and in our tests on 54 other crystals with direct gaps over 1.2 eV, it missed the refractive index measured below the gap by 3% on average."}, "notes": ["In a magnet one shift for all transitions is crude, and those within an ion's own shell, which colour many such crystals, are missing. If p, d or f levels of Te form a band edge, spin–orbit coupling mixes them, which can brighten a weak or forbidden transition, though not one that parity forbids, and can shrink the spread between polarisations. r²SCAN+U misplaces the f levels of Gd, so the transitions from or to them are unreliable.", "The onsets share the error of HSE06's gap. In our tests on 44 magnetic insulators of 3d metals, HSE06 missed the measured gap, mostly an edge of absorption, by 0.7 eV on average, and was usually too wide.", "The remaining notes are on the crystal's structure and ground state.", "In our tests on oxides, the gap in r²SCAN with a U missed measured ones by 0.5 eV on average, and was about as often too wide as too narrow.", "r²SCAN+U can choose the wrong magnetic order, or give one to a crystal that really has none."], "caution": "Some of these results are doubtful; see the notes after them.", "structure": {"cell": {"a": 5.137, "c": 9.899}, "sites": [["Gd", "2b", 0, 0, 0], ["Cr", "2c", "1/3", "2/3", 0.25], ["Te", "2d", "2/3", "1/3", 0.25], ["O", "12i", 0.0089, 0.3684, 0.6418]], "relaxed_in": "r²SCAN+U (U = 1 eV on Cr)", "starting_structure": "a calculated one from the Materials Project"}, "values": {"refractive_index_at_long_wavelengths": 1.95, "electronic_permittivity": 3.82, "refractive_index_at_589_nm": 1.99, "refractive_index_at_589_nm_by_polarisation": {"across c": 2.02, "along c": 1.94}, "birefringence_at_long_wavelengths": 0.074, "birefringence_at_589_nm": 0.081, "abbe_number": 39, "onset_of_direct_absorption_at_1_per_μm_eV": 4.71, "onset_above_band_gap_eV": 0.2, "onset_of_direct_absorption_at_10_per_μm_eV": 6.11, "direct_absorption_at_589_nm_per_μm": 0, "efficiency_of_an_ideal_solar_cell_0.5_μm_thick_by_direct_absorption_percent": 0.0}, "ground_state": {"method": "r²SCAN+U", "program": "dft", "energy_above_hull_meV_per_atom": 0, "magnetic_order": "antiferromagnetic"}, "notes_on_the_results": {"notes": ["Every transition is moved up by 1.29 eV, which makes the least direct gap 4.55 eV, as in HSE06. The band gap in HSE06 is 4.51 eV, and without phonons nothing is absorbed between the two.", "The transition across r²SCAN+U's least direct gap is weak: its Kane energy 2|p|²/m is 0.01 eV, as a mean over polarisations (0.02 across c and 0.00 along c). The first transition at that point whose mean Kane energy is 1 eV or more lies 1.43 eV higher.", "Some polarisation reaches 1 per μm at 4.69 eV, and at 4.89 eV all of them do, a spread of 0.20 eV. By axis, it is first reached at 4.70 eV across c and 4.89 eV along c.", "Up to 12 eV, the mean ε₂, smoothed, has peaks of 0.76 at 5.1 eV, 4.9 at 8.1 eV and 5.5 at 11.0 eV.", "The order of its spins splits polarisations that the given structure makes alike, so the spread of the onsets is unsure, and the birefringence may owe something to that order.", "The remaining notes are on the crystal's structure and ground state.", "Learned potentials relaxed some other structures of this formula and put them higher, and DFT didn't calculate them, so one may still be lower."]}, "run_times": {"this_property": ["HSE06 single point with band energies (36 atoms, 18 k-points, bands at 6 k-points, spin-polarised): 64 s on 32 vCPUs (AMD EPYC).", "r²SCAN+U single point with independent-particle optics, 2 runs (36 atoms, 128 k-points, spin-polarised): 6.5 min (1 k-point for the optics, 123 empty bands) and 2.0 h (169 empty bands) on 16 vCPUs.", "Together these used 35 vCPU-hours."]}}